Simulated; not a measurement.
{"defect": "a vacancy of O", "passivant": "Cl", "place": "0.3 Å into the Si₀.₅Ge₀.₅ from interface 1, strained Si₀.₅Ge₀.₅(001) under SiO₂", "stack": "SiO₂ on strained Si₀.₅Ge₀.₅(001)", "series": ["the passivants of one O vacancy (at O208, a vacancy of O) in a stack of SiO₂ on strained Si₀.₅Ge₀.₅(001), by the passivant", "Cl, at the vacancy that O208 leaves in a stack of SiO₂ on Si(001) (model 3), and in stacks of the same bonding, by the channel's share of Ge"], "model": "The clean cell has 208 atoms and is 10.9 × 10.9 Å in the plane. It repeats 18 Å of Si₀.₅Ge₀.₅ and 12 Å of amorphous SiO₂, with no vacuum. In the plane the Si₀.₅Ge₀.₅ has r²SCAN's lattice constant of Si (a = 5.444 Å). The alloy is ordered, but its atoms that bond to the film's anions are all Si, and so are those that bear H. Its band edges are those of a 16-atom cell, which in r²SCAN lay within 0.06 eV (about 10% of the gap) of the mean of six random 64-atom ones. The film is one small, fully bonded network of about 2.2 g/cm³, which stands in for the glass. The channel's atoms with one, two and three bonds to O number 2, 5 and 2 at interface 1, and 2, 5 and 0 at interface 2. The cell has the bonds of a model of SiO₂ on Si(001). That is one of 48 networks that were annealed by switching bonds under a model of springs, with six H atoms on chosen sorts of site. The learned potential PET-MAD relaxed the lowest, and r²SCAN chose among eight for a low energy, a clean gap, a small field in the channel and a usual density. The cell was aged until 47 anneals and pushes with PET-MAD proposed nothing that r²SCAN put 0.01 eV lower. r²SCAN then relaxed its atoms and its period. A real interface has many local structures, and this is only one. The disorder of so small a cell leaves a built-in field of about 0.5 V/nm in the film, in HSE06, which shifts its levels with depth.", "method": "Plane-wave PAW DFT in our DFT code, with waves that fade out about a cutoff of 510 eV and end at 561, the one k-point (¼, ¼, ¼) and 0.01 eV of Gaussian smearing. The meta-GGA r²SCAN and the screened hybrid HSE06 each relaxed all the atoms, at a fixed lattice. The learned potential PET-MAD, which knows no charge, relaxed 46 starts of the bare defect and 48 with the passivant, and proposed their forms. Rough neutral single points, and then the relaxed states' orbitals, suggested which charges could be stable with the Fermi level between about -1.6 and 2.5 eV on HSE06's scale below. No charge past ±4 was tried, nor past ±2 in a cell that differs from the clean one only by an O atom or an added H. r²SCAN relaxed the likeliest forms, and any that were built by rule, with the charge +2, +1 or 0 when bare and +1, 0 or −1 with the passivant. In each charge that the bare defect or the passivated one held, it also relaxed any new form among the lowest two that another learned potential found from those forms and 32 or more distortions. For the bare and the passivated defect that search had two rounds, whose starts and forms are counted together, repeats included. The second had more and other distortions, and handed up to twice as many forms to r²SCAN. HSE06 relaxed the lowest of them, and further starts. Each charge's lowest state was then solved again with a free spin and a search for lower electronic states. A charge counts only if it stays at the defect, and its periodic images are removed by this study's own solution of Komsa and Pasquarello's model for layered dielectrics. The single points are only of the charges that HSE06 holds. So small a cell can't show a shallow level. A layer's band edges are calculated apart, in the same functional on a k-mesh, and lined up by the potential at its inner atoms. They are the bulk material's, and lack a thin layer's confinement, though a monolayer's are those of the lone sheet. A crystal's have r²SCAN's shift from spin–orbit coupling, which nothing else has, and a glass's lie in the tails of its bands. No energy has vibrations or temperature.", "known_errors": "Against 10 measured activation energies of H₂'s reaction with dangling bonds and of the H's loss, with zero-point terms, HSE06 was 0.35 eV off on average (16% of their size). That missed our marks, but beat predicting no change between like cases. The others' mean misses were: HISS 0.36 eV (17%), r²SCAN 0.39 eV (18%). At the Si and Ge of a channel, its barriers counted from H₂ in the gas were on average 0.33 eV too low (21%), and its energies to free an H atom 0.48 eV too high (18%). Some of the measured barriers count from H₂ dissolved in the oxide, which could move that first error by 0.1 eV (6%) either way. Those are all in Si, SiGe, SiC or SiO₂, and no other material's, passivant's or step's energy was checked. r²SCAN's anharmonic X–H stretches were on average 2.6% from 12 measured ones, some of them on free surfaces. That failed our check, as it did no better between like cases than predicting no change. Against 10 measured levels of dangling bonds at Si and SiC under SiO₂, HSE06 was 0.58 eV off on average (28% of the gap). That failed our check, as it did no better between like cases than predicting no change. On Si its +1/0 levels were on average 0.31 eV too low (28%), and its 0/−1 levels 0.13 eV too high (12%). On SiC those of a C adatom over a second-layer C, which may not be the measured centre, were 2.01 eV too high (62%). Against 46 measured levels of main-group defects in bulk crystals, placed in the middle of such stacks' channels, HSE06 gave a value for 43, and was 0.13 eV off on average (7% of the gap). That missed our marks, but beat predicting no change between like cases. Against 24 measured levels of transition metals placed likewise, HSE06 was 0.18 eV off on average (13% of the gap). That passed our check. Against 9 measured levels in insulators, which are less surely assigned, HSE06 gave a value for 7, and was 0.54 eV off on average (8% of the insulator's calculated gap), mostly too low. That missed our marks, but beat predicting no change between like cases. Against 36 measured valence offsets at insulators, HSE06 was 0.73 eV off on average (36% of their size), mostly too low. That missed our marks, but beat predicting no change between like cases. HSE06's isotropic hyperfine couplings were a median of 22% from 9 measured ones. That missed our marks, but beat predicting no change between like cases. This stack's HSE06 barrier for electrons from Si₀.₅Ge₀.₅ into amorphous SiO₂, as a mean over its interfaces, is 0.70 eV (23%) under one laboratory's measurement. A 4×4 k-mesh moved r²SCAN's formation energies of seven defects by up to 0.03 eV (about 1%) in a stack on Si that is 12 Å wide, and a Si vacancy's by 0.18 eV (about 5%) in one of 11 Å. The search for forms had one round unless the method says two, and it can miss a lower one, above all in a glass. After one round, a harder search put some charge over 0.1 eV lower in r²SCAN in 18 of 70 random defects, by 0.55 eV on average (19% of those formation energies) and up to 1.3. After two, a third round did so in 8 of 50 others, by 0.47 eV on average (23% of those formation energies) and up to 1.0. A state with fewer than two unpaired electrons had our DFT code's light search for lower electronic states, and its standard one lowered none of 180 such states. In 139 defects, VASP's r²SCAN levels on the same structures differed by 0.02 eV on average (0.8% of the first layer's HSE06 gap). In 73 cases drawn at random, a wider search from another seed found a passivated form over 0.1 eV lower in r²SCAN for 21, by up to 3.44 eV (74% of its binding energy). In 69 cases, VASP's r²SCAN binding energy on the same structures differed by 0.03 eV on average (0.5%).", "notes": ["Bare: Other charges were tried only in r²SCAN, which gave none that HSE06 took up. This cell can't show a shallow level."], "conventions": "Edges, levels and orbitals count from each functional's own valence edge of Si₀.₅Ge₀.₅, where that layer comes nearest to the bare defect. A built-in field makes that edge vary with depth, which moves any energy that changes the charge. A binding energy is what it takes to remove the passivant, and a reaction energy is negative where passivation gives energy off. An energy at an edge or at mid-gap has the Fermi level there in Si₀.₅Ge₀.₅, and each defect in its lowest held charge. Atoms keep their numbers in the clean stack, added ones follow those, and z runs across the layers. Each near atom is at its periodic image nearest the defect, so a bond may cross the cell's edge. An IAO charge is an atom's charge in our DFT code's intrinsic atomic orbitals.", "band_edges_eV": {"HSE06": {"Si₀.₅Ge₀.₅": {"valence": 0.0, "conduction": 0.74}, "amorphous SiO₂": {"valence": -3.99, "conduction": 3.48}}, "HISS": {"Si₀.₅Ge₀.₅": {"valence": 0.0, "conduction": 0.98}, "amorphous SiO₂": {"valence": -4.53, "conduction": 4.01}}, "TASK": {"Si₀.₅Ge₀.₅": {"valence": 0.0, "conduction": 0.72}, "amorphous SiO₂": {"valence": -3.81, "conduction": 4.69}}, "r²SCAN": {"Si₀.₅Ge₀.₅": {"valence": 0.0, "conduction": 0.42}, "amorphous SiO₂": {"valence": -3.38, "conduction": 2.99}}, "G₀W₀ from HSE06, in the bulk crystal, on HSE06's scale, with no like correction to the defect's levels": {"known_error": "G₀W₀'s edges aren't shown to be better than the hybrids'. It has no vertex terms or vibrations, its gap of Si is 1.41 eV, or 26% over the 1.12 measured at room temperature, and a start from r²SCAN made seven crystals' gaps 6 to 15% narrower.", "Si₀.₅Ge₀.₅": {"valence": -0.55, "conduction": 0.43}}}, "binding_energy_eV": {"against a free Cl atom": {"with both in charge 0": {"HSE06": 2.17, "HISS": 2.26, "r²SCAN": 2.43}, "at the valence edge": {"HSE06": 2.87, "HISS": 3.17, "r²SCAN": 2.83}, "at mid-gap": {"HSE06": 2.5, "HISS": 2.68, "r²SCAN": 2.62}, "at the conduction edge": {"HSE06": 2.42, "HISS": 2.41, "r²SCAN": 2.53}}}, "reaction_energy_at_mid-gap_eV": {"exchanging atoms with Cl₂ molecules": {"HSE06": -1.2, "HISS": -1.47, "r²SCAN": -1.33}, "from HCl, giving off 1/2 H₂": {"HSE06": -0.22, "HISS": -0.45, "r²SCAN": -0.36}}, "effect on the gap of Si₀.₅Ge₀.₅": {"bare, it is neutral across the gap; with the passivant, it has a deep level in the gap": ["HSE06", "HISS", "TASK", "r²SCAN"]}, "lowest_held_charges_as_the_Fermi_level_rises_through_that_gap": {"bare": {"HSE06": ["0"], "HISS": ["0"], "TASK": ["0"], "r²SCAN": ["0"]}, "passivated": {"HSE06": ["+1", "−1"], "HISS": ["+1", "−1"], "TASK": ["+1", "−1"], "r²SCAN": ["+1", "−1"]}}, "charge_transition_levels_eV": {"bare": "No deep level was found.", "passivated": {"+1/0, which are never the lowest together in HSE06": {"HSE06": 0.7, "HISS": 0.91, "TASK": 0.47, "r²SCAN": 0.4}, "+1/−1": {"HSE06": 0.59, "HISS": 0.88, "TASK": 0.41, "r²SCAN": 0.36}, "0/−1, which are never the lowest together in HSE06": {"HSE06": 0.48, "HISS": 0.84, "TASK": 0.35, "r²SCAN": 0.32}}}, "agreement_of_the_functionals": {"spread_of_the_binding_energy_at_mid-gap": "0.18 eV, or 7% of HSE06's binding energy", "all_give_the_reaction_with_the_elements_one_sign": true}, "bare_at_mid-gap_in_HSE06": [{"charge": "0", "net_spin_moment_mu_B": 0, "atoms": [{"atom": "Si99", "bonds_angstrom": {"O190": 1.657, "Si92": 2.361, "Ge91": 2.398, "Si98": 2.613}, "bond_angles_degrees": [99.5, 102.9, 105.4, 107.1, 111.6, 127.8], "iao_charge": 0.58, "iao_charge_in_the_clean_stack": 1.11}, {"atom": "Si98", "bonds_angstrom": {"O203": 1.658, "Ge95": 2.321, "Si90": 2.322, "Si99": 2.613}, "bond_angles_degrees": [96.2, 102.0, 108.2, 109.8, 111.8, 128.6], "iao_charge": 0.58, "iao_charge_in_the_clean_stack": 1.08}], "distances_across_the_defect_angstrom": {"Si99–Si98": 2.61}, "new_bonds_angstrom": {"Si98–Si99": 2.61}, "largest_move_of_a_host_atom_angstrom": {"within 5 Å": 0.28, "beyond": 0.21}, "included_correction_for_periodic_images_eV": 0.0}], "passivated_in_HSE06": [{"charge": "+1", "net_spin_moment_mu_B": 0, "atoms": [{"atom": "Cl209", "bonds_angstrom": {"Si99": 2.219, "Si98": 2.247}, "bond_angles_degrees": [114.6], "iao_charge": -0.1}, {"atom": "Si99", "bonds_angstrom": {"O190": 1.609, "Cl209": 2.219, "Si92": 2.322, "Ge91": 2.351}, "bond_angles_degrees": [92.6, 105.9, 110.8, 113.4, 115.6, 116.0], "iao_charge": 0.84, "iao_charge_in_the_clean_stack": 1.11}, {"atom": "Si98", "bonds_angstrom": {"O203": 1.604, "Cl209": 2.247, "Ge95": 2.278, "Si90": 2.3}, "bond_angles_degrees": [95.2, 99.7, 108.0, 110.0, 113.3, 125.4], "iao_charge": 0.82, "iao_charge_in_the_clean_stack": 1.08}], "distances_across_the_defect_angstrom": {"Si99–Si98": 3.76}, "new_bonds_angstrom": {"Si98–Cl209": 2.25, "Si99–Cl209": 2.22}, "largest_move_of_a_host_atom_angstrom": {"within 5 Å": 0.43, "beyond": 0.28}, "included_correction_for_periodic_images_eV": 0.04, "near_atoms_angstrom": {"Cl209": [0.08, -0.07, 0.24], "Si99": [-1.39, 1.11, -0.92], "Si98": [1.49, -1.3, -1.02], "O190": [-2.03, 1.76, 0.41], "O203": [2.24, -1.97, 0.23], "O108": [-0.7, -2.98, -0.52], "O200": [1.82, 1.91, 1.93], "Si90": [-0.02, -2.71, -2.03], "Si92": [-0.15, 2.56, -2.25], "Ge91": [-2.81, -0.29, -2.16], "Ge95": [2.88, 0.13, -2.11], "Si105": [2.36, 2.92, 0.76], "Ge84": [1.26, 1.19, -3.58], "O166": [-1.37, -0.62, 3.74], "Si81": [-1.4, -1.56, -3.57], "Si131": [-3.33, 2.1, 1.3], "Si100": [0.99, 3.95, -0.78], "O183": [0.08, 1.67, 3.85], "O157": [0.27, -2.63, 3.34]}}, {"charge": "0", "net_spin_moment_mu_B": 1, "atoms": [{"atom": "Cl209", "bonds_angstrom": {"Si99": 2.053}, "iao_charge": -0.25}, {"atom": "Si99", "bonds_angstrom": {"O190": 1.616, "Cl209": 2.053, "Si92": 2.324, "Ge91": 2.358}, "bond_angles_degrees": [102.7, 109.1, 109.7, 110.5, 111.3, 113.4], "iao_charge": 0.86, "iao_charge_in_the_clean_stack": 1.11}, {"atom": "Si98", "bonds_angstrom": {"O203": 1.639, "Ge95": 2.287, "Si90": 2.292}, "bond_angles_degrees": [108.9, 118.8, 120.4], "iao_charge": 0.52, "iao_charge_in_the_clean_stack": 1.08}], "distances_across_the_defect_angstrom": {"Si99–Si98": 4.48}, "new_bonds_angstrom": {"Si99–Cl209": 2.05}, "largest_move_of_a_host_atom_angstrom": {"within 5 Å": 1.13, "beyond": 0.39}, "hirshfeld_spins": {"Si98": 0.43, "Si90": 0.07}, "hyperfine_couplings_MHz": [{"atom": "Si98", "isotope": "Si-29", "isotropic": -242.0, "principal_values": [-356.7, -186.3, -183.0]}, {"atom": "Si90", "isotope": "Si-29", "isotropic": -59.3, "principal_values": [-69.4, -56.2, -52.4]}, {"atom": "Si101", "isotope": "Si-29", "isotropic": -29.8, "principal_values": [-32.3, -28.6, -28.6]}, {"atom": "O203", "isotope": "O-17", "isotropic": -8.5, "principal_values": [-27.2, 0.6, 1.2]}], "localised_orbitals": [{"eV": -0.37, "spin": "up", "filling": 1.0, "share_on_the_near_atoms": 0.55, "largest_shares": {"Si98": 0.31, "Si90": 0.05}}], "included_correction_for_periodic_images_eV": 0.0}, {"charge": "−1", "net_spin_moment_mu_B": 0, "atoms": [{"atom": "Cl209", "bonds_angstrom": {"Si99": 2.046}, "iao_charge": -0.26}, {"atom": "Si99", "bonds_angstrom": {"O190": 1.62, "Cl209": 2.046, "Si92": 2.323, "Ge91": 2.36}, "bond_angles_degrees": [104.1, 108.8, 109.6, 109.8, 111.3, 113.1], "iao_charge": 0.86, "iao_charge_in_the_clean_stack": 1.11}, {"atom": "Si98", "bonds_angstrom": {"O203": 1.684, "Si90": 2.32, "Ge95": 2.34}, "bond_angles_degrees": [100.0, 104.2, 113.4], "iao_charge": 0.29, "iao_charge_in_the_clean_stack": 1.08}], "distances_across_the_defect_angstrom": {"Si99–Si98": 4.91}, "new_bonds_angstrom": {"Si99–Cl209": 2.05}, "largest_move_of_a_host_atom_angstrom": {"within 5 Å": 1.53, "beyond": 0.45}, "localised_orbitals": [{"eV": 0.03, "spin": "both", "filling": 1.0, "share_on_the_near_atoms": 0.57, "largest_shares": {"Si98": 0.32, "Si101": 0.07, "Si90": 0.07}}], "included_correction_for_periodic_images_eV": 0.02}], "higher_forms_with_the_passivant": {"charge 0": {"r²SCAN": [{"eV_higher": 0.05, "net_spin_moment_mu_B": 1, "new_bonds_angstrom": {"Si98–Cl209": 2.07}}]}, "charge −1": {"HSE06": [{"eV_higher": 0.08, "net_spin_moment_mu_B": 0, "new_bonds_angstrom": {"Si98–Si99": 2.61, "Si99–Cl209": 2.2}}]}}, "run_times": ["r²SCAN relaxation in our DFT code, 13 runs (207 to 208 atoms): 57 to 494 s each on 16 vCPUs (AMD EPYC, AMD EPYC 9755, Intel Xeon).", "search of the defect's forms with the learned potential PET-MAD, 4 runs (207 to 208 atoms): 109 to 295 s each on 16 vCPUs (AMD EPYC, Intel Xeon).", "r²SCAN single point with a search for lower states in our DFT code, 2 runs (207 to 208 atoms): 113 to 159 s each on 16 vCPUs (AMD EPYC).", "r²SCAN rough single points on the proposed forms in our DFT code, 4 runs (207 to 208 atoms): 35 to 279 s each on 16 vCPUs (AMD EPYC, AMD EPYC 9755, Intel Xeon, Intel Xeon 6975P-C).", "relaxations with a learned potential, and not DFT, 8 runs (207 to 208 atoms): 4 to 11 s each on one shared H100.", "HSE06 relaxation in our DFT code (208 atoms): 292 s on 16 vCPUs (AMD EPYC).", "HSE06 single point with a search for lower states in our DFT code, 2 runs (207 to 208 atoms): 31 to 32 s each on one H200.", "HSE06 relaxation in our DFT code (207 atoms): 20 s on one H200.", "HISS single point with a search for lower states in our DFT code (207 atoms): 59 s on one H200.", "HISS single point with a search for lower states in our DFT code, 4 runs (208 atoms): 48 to 64 s each on one H100.", "TASK single point with a search for lower states in our DFT code, 2 runs (207 to 208 atoms): 99 to 202 s each on 16 vCPUs (AMD EPYC).", "r²SCAN relaxation in our DFT code, 18 runs (208 atoms): 12 to 27 s each on one H100.", "r²SCAN single point with a search for lower states in our DFT code, 3 runs (208 atoms): 11 to 15 s each on one H100.", "HSE06 relaxation in our DFT code, 6 runs (208 atoms): 15 to 27 s each on one H100.", "HSE06 single point with a search for lower states in our DFT code, 3 runs (208 atoms): 34 to 38 s each on one H100.", "TASK single point with a search for lower states in our DFT code, 3 runs (208 atoms): 12 to 14 s each on one H100."]}